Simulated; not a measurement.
{"formula": "Hf2Te3S", "space_group": "C2/m", "property": "relaxed structure and formation energy", "method": {"name": "r²SCAN+rVV10", "program": "dft", "known_error": "On layered crystals in our tests, it missed measured formation enthalpies by 0.08 eV per atom and volumes by 1.9% on average. Its competing phases and elements may have used any of our builds. Put on one zero, their energies agreed within 0.13 meV per atom in nine of ten, but about one magnetic run in fifty ended in another state."}, "notes": ["A learned potential took the relaxation's first steps, and DFT finished it. No distortion of lower symmetry was looked for, except any that an order of spins or orbitals brings, so the crystal may be unstable against one.", "The values with spin–orbit coupling rest on a further run, with no atom moved. All the others leave it out.", "The hull is built from a list of measured and predicted phases of these elements, in the same method. Most of those were relaxed by a learned potential and then loosely by DFT, which in a few left the potential's cell as it was.", "In our tests the cohesive energies of 22 transition metals missed by 0.4 eV per atom on average, and a compound carries its elements' errors in proportion.", "A label such as Hf1 counts that element's sites, in the structure's order.", "The formation energy is relative to hcp Hf, trigonal Te and orthorhombic S₈.", "Our list of phases has no other structure of this formula, so none was compared."], "caution": "Some of these results are doubtful; see the notes after them.", "structure": {"cell": {"a": 17.622, "b": 3.888, "c": 13.414, "beta": 127.52}, "sites": [["Hf", "4i", 0.2479, 0, 0.1269], ["Hf", "4i", 0.2526, 0, 0.6318], ["Te", "4i", 0.1157, 0, 0.1858], ["Te", "4i", 0.376, 0, 0.5533], ["Te", "4i", 0.3787, 0, 0.0687], ["S", "4i", 0.1623, 0, 0.7231]], "relaxed_in": "r²SCAN+rVV10", "before_relaxation": {"source": "a calculated one from the Alexandria database", "space_group": "C2/m", "cell": {"a": 18.844, "b": 3.884, "c": 13.424, "beta": 125.68}, "sites": [["Hf", "4i", 0.2441, 0, 0.1236], ["Hf", "4i", 0.2561, 0, 0.6349], ["Te", "4i", 0.1211, 0, 0.1877], ["Te", "4i", 0.3646, 0, 0.544], ["Te", "4i", 0.3708, 0, 0.0684], ["S", "4i", 0.1738, 0, 0.7312]]}}, "values": {"formation_energy_eV_per_atom": -1.163, "energy_above_hull_meV_per_atom": 24, "cohesive_energy_eV_per_atom": 5.16, "band_gap_eV": 0.0, "states_at_fermi_level_per_eV_per_atom": 0.08, "unenhanced_sommerfeld_coefficient_mJ_per_K2_per_mol_of_atoms": 0.19, "density_g_per_cm3": 7.03, "volume_Å3_per_atom": 30.37, "magnetic_order": "none", "formation_energy_with_spin_orbit_eV_per_atom": -1.159, "band_gap_with_spin_orbit_eV": 0.0, "states_at_fermi_level_with_spin_orbit_per_eV_per_atom": 0.11, "dimensions_of_bonding": 2, "is_polar": false, "nearest_neighbours_Å": {"Hf–S": 2.53, "Hf–Te": 2.85}, "neighbours": {"Hf1": "2 S at 2.54 Å (100° apart) and 4 Te (1 at 2.85, 1 at 2.88 and 2 at 2.92 Å) [HfS₂Te₄ octahedron, angles 84 to 100°]", "Hf2": "1 S at 2.53 Å and 5 Te (4 at 2.87 and 1 at 2.94 Å) [HfSTe₅ octahedron, angles 85 to 95°]", "Te1": "3 Hf (2 at 2.87 and 1 at 2.88 Å)", "Te2": "3 Hf (2 at 2.87 and 1 at 2.94 Å)", "Te3": "3 Hf (1 at 2.85 and 2 at 2.92 Å)", "S": "3 Hf (1 at 2.53 and 2 at 2.54 Å)"}, "shortest_distances_of_other_pairs_Å": {"Hf–Hf": 3.78}, "lowest_mixture_of_other_formulas": [{"formula": "HfTe2", "space_group": "P-3m1", "share_of_atoms": 0.75, "formation_energy_eV_per_atom": -0.981, "structure_is_from": "the Materials Project"}, {"formula": "HfS2", "space_group": "P-3m1", "share_of_atoms": 0.25, "formation_energy_eV_per_atom": -1.806, "structure_is_from": "the Materials Project"}], "energy_above_that_mixture_meV_per_atom": 24}, "notes_on_the_results": {"notes": ["The states at the Fermi level are averaged over about 0.1 eV. Its bands overlap so little that this average may be what gives it most of them, so they and the Sommerfeld coefficient are only rough.", "Through its 4 Te and 2 S, Hf1 shares edges with 6 Hf. Through its 5 Te and 1 S, Hf2 shares edges with 6 Hf.", "The strongest bonds, judged by their lengths, form layers, and the shortest contact between those is Te–Te at 3.96 Å.", "No lower state came from starting with parallel spins.", "It has no gap, as the valence and conduction bands overlap, by at least 0.17 eV.", "With spin–orbit coupling it has no gap, as the valence and conduction bands overlap by at least 0.23 eV. Without it there is none, as they overlap by at least 0.17 eV. The two overlaps come from different k-points, so a change in them needn't all be the coupling's.", "Its bands, in r²SCAN+rVV10, touch or overlap only slightly, and that functional can close a real gap."]}, "run_times": {"relaxation_and_ground_state": ["The learned potential PET-MAD, first guess at the structure, which DFT may not use (12 atoms): 18 s on 4 vCPUs (Intel Xeon).", "r²SCAN+rVV10 single point (12 atoms, 36 k-points, spin-polarised): 40 s on 4 vCPUs (Intel Xeon).", "r²SCAN+rVV10 single point, 3 runs (12 atoms, 96 k-points, light settings): from 14 s to 18 s (spin-polarised) on 16 vCPUs (Intel Xeon), summing to 50 s.", "r²SCAN+rVV10 relaxation, 2 runs (12 atoms): 31 s (120 k-points, 8 steps) and 36 s (300 k-points, 4 steps) on 16 vCPUs (Intel Xeon).", "r²SCAN+rVV10 single point with band energies, 3 runs (12 atoms, 120 k-points): from 18 s (bands at 30 k-points) to 44 s (bands at 203 k-points) on 16 vCPUs (Intel Xeon), summing to 83 s.", "r²SCAN+rVV10 single point with density of states (12 atoms, 54 k-points, 432-point k-mesh for the density of states): 23 s on 16 vCPUs (Intel Xeon).", "r²SCAN+rVV10+SOC single point with density of states (12 atoms, 54 k-points, 432-point k-mesh for the density of states): 2.5 min on 16 vCPUs (Intel Xeon).", "r²SCAN+rVV10+SOC single point with band energies (12 atoms, 54 k-points, bands at 11 k-points): 31 s on 16 vCPUs (AMD EPYC).", "Together these used 1.9 vCPU-hours."]}}